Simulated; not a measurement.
{"formula": "C20H22Mo2N2O8", "space_group": "P-1", "property": "electric field gradients and quadrupole couplings", "method": {"name": "r²SCAN+rVV10", "program": "dft", "known_error": "In our tests on 74 crystals, 83 quadrupole couplings of various elements lay typically 10% from the measured ones, and within 25% four times in five, though small ones can be far off."}, "notes": ["The gradients are for atoms at rest. Vzz is the tensor's principal value of largest size. A coupling is the size of eQVzz/h, for the isotope's tabulated quadrupole moment Q (Stone, IAEA, INDC(NDS)-0833, 2021). A site's number counts its element's sites in the structure's order.", "Our tests had no ²H, and no ¹⁴N in a molecule. Where water or a CH₃, NH₃ or NH₄ group turns, a measured coupling is an average, and can be far smaller."], "caution": "Some of these results are doubtful; see the notes after them.", "structure": {"cell": {"a": 7.475, "b": 8.306, "c": 9.578, "alpha": 99.14, "beta": 112.93, "gamma": 102.27}, "sites": [["N", "2i", 0.2499, 0.1902, 0.29], ["H", "2i", -0.0142, 0.118, 0.0838], ["H", "2i", 0.0445, 0.5047, 0.8284], ["H", "2i", 0.0824, 0.4577, 0.356], ["H", "2i", 0.1355, 0.2797, 0.9417], ["H", "2i", 0.2218, 0.5819, 0.273], ["H", "2i", 0.2991, 0.8633, 0.176], ["H", "2i", 0.2996, 0.5367, 0.6328], ["H", "2i", 0.3204, 0.4065, 0.8388], ["H", "2i", 0.3817, 0.7849, 0.035], ["H", "2i", 0.4028, 1.0032, 0.0837], ["H", "2i", 0.4745, 0.7239, 0.5146], ["Mo", "2i", 0.0605, 0.0714, 0.4388], ["C", "2i", 0.0579, 0.7108, 0.3671], ["C", "2i", 0.083, 0.552, 0.2891], ["C", "2i", 0.1454, 0.1935, 0.1412], ["C", "2i", 0.23, 0.287, 0.063], ["C", "2i", 0.3789, 0.0733, 0.7404], ["C", "2i", 0.4124, 0.8931, 0.1315], ["C", "2i", 0.4339, 0.3902, 0.1438], ["C", "2i", 0.446, 0.2842, 0.3661], ["C", "2i", 0.4646, 0.499, 0.9235], ["C", "2i", 0.4578, 0.6134, 0.7004], ["O", "2i", 0.0191, 0.2967, 0.5353], ["O", "2i", 0.1069, 0.8488, 0.3311], ["O", "2i", 0.2255, 0.9833, 0.7508], ["O", "2i", 0.3566, 0.1355, 0.6235]], "relaxed_in": "r²SCAN+rVV10", "starting_structure": "a measured one from the Crystallography Open Database"}, "values": {"sites": {"N": {"Vzz_1e21_V_per_m2": -8.49, "asymmetry": 0.27, "Vzz_axis": "at 58° to its shortest bond (to C)", "isotope": "14N", "quadrupole_coupling_size_MHz": 4.19, "highest_NQR_line_MHz": 3.43}, "H1": {"Vzz_1e21_V_per_m2": 2.77, "asymmetry": 0.07, "isotope": "2H", "quadrupole_coupling_size_MHz": 0.192, "highest_NQR_line_MHz": 0.147}, "H2": {"Vzz_1e21_V_per_m2": 2.77, "asymmetry": 0.04, "isotope": "2H", "quadrupole_coupling_size_MHz": 0.191, "highest_NQR_line_MHz": 0.145}, "H3": {"Vzz_1e21_V_per_m2": 2.77, "asymmetry": 0.03, "isotope": "2H", "quadrupole_coupling_size_MHz": 0.191, "highest_NQR_line_MHz": 0.145}, "H4": {"Vzz_1e21_V_per_m2": 2.85, "asymmetry": 0.07, "isotope": "2H", "quadrupole_coupling_size_MHz": 0.197, "highest_NQR_line_MHz": 0.151}, "H5": {"Vzz_1e21_V_per_m2": 2.79, "asymmetry": 0.03, "isotope": "2H", "quadrupole_coupling_size_MHz": 0.193, "highest_NQR_line_MHz": 0.146}, "H6": {"Vzz_1e21_V_per_m2": 2.72, "asymmetry": 0.03, "isotope": "2H", "quadrupole_coupling_size_MHz": 0.188, "highest_NQR_line_MHz": 0.143}, "H7": {"Vzz_1e21_V_per_m2": 2.75, "asymmetry": 0.08, "isotope": "2H", "quadrupole_coupling_size_MHz": 0.19, "highest_NQR_line_MHz": 0.146}, "H8": {"Vzz_1e21_V_per_m2": 2.84, "asymmetry": 0.07, "isotope": "2H", "quadrupole_coupling_size_MHz": 0.196, "highest_NQR_line_MHz": 0.151}, "H9": {"Vzz_1e21_V_per_m2": 2.79, "asymmetry": 0.03, "isotope": "2H", "quadrupole_coupling_size_MHz": 0.193, "highest_NQR_line_MHz": 0.146}, "H10": {"Vzz_1e21_V_per_m2": 2.81, "asymmetry": 0.03, "isotope": "2H", "quadrupole_coupling_size_MHz": 0.194, "highest_NQR_line_MHz": 0.147}, "H11": {"Vzz_1e21_V_per_m2": 2.78, "asymmetry": 0.07, "isotope": "2H", "quadrupole_coupling_size_MHz": 0.192, "highest_NQR_line_MHz": 0.148}, "Mo": {"Vzz_1e21_V_per_m2": 5.52, "asymmetry": 0.33, "isotope": "95Mo", "quadrupole_coupling_size_MHz": 2.94, "highest_NQR_line_MHz": 0.863}, "C1": {"Vzz_1e21_V_per_m2": 2.87, "asymmetry": 0.87}, "C2": {"Vzz_1e21_V_per_m2": 0.88, "asymmetry": 0.96}, "C3": {"Vzz_1e21_V_per_m2": 2.95, "asymmetry": 0.68}, "C4": {"Vzz_1e21_V_per_m2": 2.79, "asymmetry": 0.11}, "C5": {"Vzz_1e21_V_per_m2": 2.99, "asymmetry": 0.9}, "C6": {"Vzz_1e21_V_per_m2": 1.0, "asymmetry": 0.68}, "C7": {"Vzz_1e21_V_per_m2": 3.4, "asymmetry": 0.26}, "C8": {"Vzz_1e21_V_per_m2": 3.18, "asymmetry": 0.69}, "C9": {"Vzz_1e21_V_per_m2": 2.8, "asymmetry": 0.47}, "C10": {"Vzz_1e21_V_per_m2": 3.13, "asymmetry": 0.12}, "O1": {"Vzz_1e21_V_per_m2": -11.1, "asymmetry": 0.79, "isotope": "17O", "quadrupole_coupling_size_MHz": 6.85, "highest_NQR_line_MHz": 1.88}, "O2": {"Vzz_1e21_V_per_m2": -11.1, "asymmetry": 0.68, "isotope": "17O", "quadrupole_coupling_size_MHz": 6.89, "highest_NQR_line_MHz": 1.92}, "O3": {"Vzz_1e21_V_per_m2": -11.0, "asymmetry": 0.8, "isotope": "17O", "quadrupole_coupling_size_MHz": 6.83, "highest_NQR_line_MHz": 1.87}, "O4": {"Vzz_1e21_V_per_m2": -11.2, "asymmetry": 0.74, "isotope": "17O", "quadrupole_coupling_size_MHz": 6.92, "highest_NQR_line_MHz": 1.91}}}, "ground_state": {"method": "r²SCAN+rVV10", "program": "dft", "energy_above_hull_meV_per_atom": 191, "magnetic_order": "none"}, "notes_on_the_results": {"notes": ["By Löwdin's projections, N's p orbital along the axis of Vzz holds 1.58 electrons, and the two across it 1.17 each on average. These counts move charge from anions to cations, so they compare only between sites with like neighbours, and to about 0.03 electron. In our tests such counts followed large changes of a gradient, but not always those of about 10%.", "Where the asymmetry is near 1, Vzz's sign and axis say little.", "The remaining notes are on the crystal's structure and ground state.", "At its size, the gap in r²SCAN+rVV10 is typically 20 to 40% too narrow, by our tests, and can be under half the real one."]}, "run_times": {"this_property": ["r²SCAN+rVV10 single point with electric field gradients (54 atoms, 100 k-points): 24 s on 16 vCPUs (AMD EPYC).", "r²SCAN+rVV10 single point (54 atoms, 100 k-points): 54 s on 16 vCPUs (AMD EPYC).", "Together these used 21 vCPU-minutes."]}}